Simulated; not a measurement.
{"formula": "Fe3RuIr12", "space_group": "P4/mmm", "property": "Mössbauer parameters", "of": {"nucleus": "99Ru"}, "method": {"name": "r²SCAN", "program": "dft", "known_error": "In our tests its isomer shifts missed 11 measured ones by 0.06 mm/s on average, of a range of 1.9."}, "notes": ["The parameters are for atoms at rest. Velocities are for the γ ray of 89.4 keV. The coupling is eQVzz, for the excited level's tabulated quadrupole moment Q of +231 mb (Stone, IAEA, INDC(NDS)-0833, 2021).", "The hyperfine field rests on the calculated magnetic order, leaves out its orbital and dipolar parts, which can be as large, and isn't given as a value. In our tests on two oxides, with parallel spins, it was 0.9 and 2.9 times the measured one.", "The isomer shift is against Ru metal, from the density at the nucleus by a straight line that is fitted to the measured shifts of 11 sites. Four of those are complex ions, which we calculated in salts of our own choice. We haven't compared this nucleus's calculated couplings with measured ones.", "Spin–orbit coupling is left out, which can move the gradients at and beside Ir. In our tests it moved some heavy elements' by next to nothing, and Bi's in Bi₂Se₃ by over half.", "The gradients are those of the magnetic state, whose order, uneven filling of the orbitals or slight distortion can give a site a gradient or an asymmetry that the structure's symmetry forbids.", "The remaining notes are on the crystal's structure and ground state.", "r²SCAN puts the magnetic metals Cr, Fe and Co too low in energy beside many of their compounds, so one that has been made can seem unstable, most of all where that element is among its competing phases.", "r²SCAN can give a metal moments that are too large, or that the real one lacks, and can choose the wrong order."], "caution": "The crystal's structure or ground state is in some doubt; see the notes after the results.", "values": {"sites": {"Ru": {"isomer_shift_mm_per_s": -0.17, "quadrupole_coupling_mm_per_s": -0.07, "Vzz_1e21_V_per_m2": -0.89, "asymmetry": 0.51, "Vzz_axis": "along c", "contact_hyperfine_field_T": null}}}, "structure": {"cell": {"a": 3.808, "c": 15.291}, "sites": [["Fe", "1a", 0, 0, 0], ["Fe", "2g", 0, 0, 0.2466], ["Ru", "1b", 0, 0, 0.5], ["Ir", "1c", 0.5, 0.5, 0], ["Ir", "1d", 0.5, 0.5, 0.5], ["Ir", "2h", 0.5, 0.5, 0.25], ["Ir", "4i", 0, 0.5, 0.1249], ["Ir", "4i", 0, 0.5, 0.3757]], "relaxed_in": "r²SCAN", "starting_structure": "a calculated one from the Alexandria database"}, "ground_state": {"method": "r²SCAN", "program": "dft", "energy_above_hull_meV_per_atom": 13, "magnetic_order": "antiferromagnetic"}, "notes_on_the_results": {"notes": ["At Ru the calculation gives a contact hyperfine field of zero.", "By Löwdin's projections, Ru's d orbitals hold 7.20 electrons, and dxy + dx²−y² − (dxz + dyz)/2 − dz² is 0.00, with z along the axis of Vzz. These counts move charge from anions to cations, so they compare only between sites with like neighbours, and to about 0.03 electron. A positive imbalance makes Vzz more positive, but uneven p orbitals, which aren't counted, often outweigh it.", "The remaining notes are on the crystal's structure and ground state.", "In its magnetic order, a distortion strains the crystal by up to 0.2%, which is averaged out in the structure that is given."]}, "run_times": {"this_property": ["r²SCAN single point with electric field gradients, 2 runs (32 atoms, spin-polarised): 56 s (112 k-points) and 1.8 min (224 k-points) on 16 vCPUs (Intel Xeon).", "r²SCAN single point (32 atoms, 352 k-points, spin-polarised): 4.6 min on 16 vCPUs (Intel Xeon).", "Together these used 1.9 vCPU-hours."]}}